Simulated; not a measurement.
{"material": "amorphous Si₀.₈Al₀.₂O₁.₉ on monolayer MoSe₂", "family": "amorphous insulators on monolayer channels", "design": {"channel": "MoSe2", "host": "Si", "guest": "Al", "share": 0.2, "nitrogen": 0}, "what": "one periodic stack of amorphous Si₀.₈Al₀.₂O₁.₉ and monolayer MoSe₂, with two interfaces", "formula": "Al10Mo12H8O99Se24Si40", "method": "A stack is periodic, with one perfect trigonal prismatic sheet of 12 formula units between the two faces of a film of the insulator. The film was melted and quenched alone by the learned potential PET-MAD, with every mass set to 25 u, and four hydrogens on each face, which extra anions balance (two H₂O in an oxide). Restraints kept it within 21 Å, the anions apart, and each hydrogen on an anion near its face. That potential, with D3's dispersion, laid the sheet on the film and set the stack's height. Then r²SCAN+rVV10 relaxed its atoms for up to about eight steps at Γ, and r²SCAN at one other k-point lined up the sheet and the film's middle by the potentials at their atoms. The insulator's edges are medians over 6 cells of the glass alone, which PET-MAD quenched and r²SCAN relaxed. They are from PBE0 with 1/ε∞ of exact exchange, in one snapshot of PET-MAD's zero-point and 300 K vibrations. The sheet is cut from the 2H crystal, as r²SCAN+rVV10 relaxes that. Its edges are the free sheet's in HSE06, each moved as spin–orbit coupling moves r²SCAN's. The code is our DFT code, but for the crystal, the spin–orbit shifts and the glass's ε∞, which are VASP's.", "check_against_measurements": {"summary": "This method failed its check, against 20 barriers for holes by photoemission on MoS₂ and WS₂ of one or more layers. A change of insulator was 1.31 eV off (root mean square), where 0.5 was allowed and predicting no change gives 1.28. The values were 1.0 eV off, and the worst, one each of TiO₂ and ZnO, 2.5 eV. Three changes of channel on silica were 0.95 eV off, against 0.57. Six conduction edges by internal photoemission were from 0.4 eV too low to 1.4 eV too high. These figures are from before hydrogen was tethered to the anions in the melt. The channel's gap, which the barrier for electrons subtracts, is unchecked, as are the density, the permittivity and the bonds.", "properties": {}}, "caveats": ["The barriers rest on the dipoles of the film's faces, which the potential and the assumed amount of hydrogen set, and the standard errors leave that out. The potential feels no long-range field, and nothing keeps a film unpolarised. So a stack's barriers are for the film's middle, between faces whose own can differ by 2 eV. An insulator that is grown on a sheet may meet it quite differently, and its screening of the sheet's gap isn't included.", "A stack has a gap if r²SCAN gives it over 0.3 eV at its one k-point. The others are averaged in, and the mean is unsound if they are the majority.", "By our own rule, a cell is partly crystallised if its cations' strongest Bragg peak is over half a perfect crystal's. Glassy ones have 0.15 to 0.4 of it, and some lie between.", "The hybrid's gaps of these glasses can miss those of real films by about 2 eV either way. Silica's is 9.9 eV against a measured 8.9 (Afanas'ev and Stesmans, 2000).", "The quick quench leaves defects in some films, such as molecules of water, or silicon with under four anions."], "this_stack": {"electron_barrier_ev": 2.002, "hole_barrier_ev": 5.176, "r2scan_gap_at_one_k_point_ev": 2.005}, "mean_of_all_stacks": {"electron_barrier_ev": 2.297, "hole_barrier_ev": 4.881, "percent_with_a_gap": 100.0}, "partly_crystallised": false, "strongest_bragg_peak_of_the_cations": 0.157, "closest_pair_across_without_hydrogen": {"atoms": "Se–O", "angstrom": 2.98}, "hydrogens_on_no_anion": 0, "oxygens_with_two_or_more_hydrogens": 0, "silicons_with_under_four_anions": 0, "quench_ps": 14.4, "structure_from_learned_potential": {"lattice_angstrom": [[11.46, 0.0, 0.0], [-5.73, 9.924, 0.0], [0.0, 0.0, 28.825]], "sites_fractional": [["Mo", 0.1528, 0.6791, 0.0488], ["Se", 0.8206, 0.3459, 0.9919], ["Se", 0.8207, 0.347, 0.107], ["Mo", 0.3188, 0.0122, 0.0483], ["Se", 0.9859, 0.6788, 0.9914], ["Se", 0.9867, 0.6797, 0.1063], ["Mo", 0.1525, 0.1794, 0.0496], ["Se", 0.8197, 0.8462, 0.9916], ["Se", 0.821, 0.8457, 0.1066], ["Mo", 0.3194, 0.5138, 0.0501], ["Se", 0.9864, 0.1797, 0.9923], ["Se", 0.9867, 0.1796, 0.1072], ["Mo", 0.4868, 0.8466, 0.049], ["Se", 0.1535, 0.5122, 0.9919], ["Se", 0.1525, 0.5139, 0.1071], ["Mo", 0.486, 0.3461, 0.0497], ["Se", 0.1525, 0.0138, 0.9912], ["Se", 0.153, 0.0119, 0.1062], ["Mo", 0.6536, 0.6795, 0.0492], ["Se", 0.3188, 0.3481, 0.9933], ["Se", 0.3192, 0.346, 0.1072], ["Mo", 0.8206, 0.0127, 0.0497], ["Se", 0.4862, 0.6792, 0.9919], ["Se", 0.4879, 0.6809, 0.1066], ["Mo", 0.6549, 0.1796, 0.0499], ["Se", 0.3199, 0.8453, 0.9911], ["Se", 0.3188, 0.8472, 0.1055], ["Mo", 0.8199, 0.5123, 0.0493], ["Se", 0.4892, 0.1795, 0.9927], ["Se", 0.4847, 0.1779, 0.106], ["Mo", 0.9865, 0.8461, 0.0488], ["Se", 0.6521, 0.5114, 0.9923], ["Se", 0.6535, 0.5127, 0.1068], ["Mo", 0.9869, 0.3464, 0.0497], ["Se", 0.655, 0.0135, 0.9923], ["Se", 0.653, 0.0124, 0.1071], ["Al", 0.614, 0.7546, 0.3995], ["O", 0.3954, 0.9447, 0.4314], ["O", 0.7722, 0.5263, 0.329], ["O", 0.5316, 0.7484, 0.8539], ["Si", 0.8519, 0.2057, 0.3044], ["O", 0.0284, 0.2593, 0.7919], ["O", 0.0766, 0.8397, 0.2801], ["O", 0.221, 0.344, 0.6784], ["O", 0.9323, 0.8068, 0.7345], ["O", 0.3675, 0.3371, 0.5518], ["Si", 0.4824, 0.8587, 0.753], ["Al", 0.2711, 0.0651, 0.6506], ["Al", 0.5643, 0.6818, 0.8048], ["O", 0.4439, 0.1601, 0.5294], ["O", 0.3284, 0.5259, 0.6138], ["Si", 0.8009, 0.6611, 0.8457], ["O", 0.4509, 0.255, 0.8223], ["O", 0.4719, 0.3114, 0.2116], ["O", 0.775, 0.0063, 0.673], ["Al", 0.291, 0.5379, 0.4571], ["O", 0.7072, 0.068, 0.2964], ["O", 0.7256, 0.9585, 0.5876], ["O", 0.8339, 0.2063, 0.7339], ["Si", 0.547, 0.705, 0.4901], ["O", 0.9297, 0.1771, 0.3474], ["Si", 0.5899, 0.2911, 0.2354], ["O", 0.6476, 0.6467, 0.5019], ["Al", 0.8798, 0.8803, 0.7747], ["O", 0.6946, 0.1041, 0.5052], ["O", 0.5366, 0.2234, 0.2869], ["Si", 0.1501, 0.0024, 0.281], ["O", 0.0248, 0.9938, 0.8082], ["O", 0.9723, 0.5769, 0.2722], ["O", 0.6566, 0.1201, 0.4144], ["O", 0.7268, 0.4301, 0.2448], ["O", 0.2258, 0.0344, 0.87], ["O", 0.8686, 0.97, 0.5175], ["O", 0.3676, 0.2307, 0.6633], ["Si", 0.3308, 0.1871, 0.8617], ["Si", 0.4693, 0.3082, 0.5215], ["Si", 0.0506, 0.1957, 0.3111], ["O", 0.3882, 0.7734, 0.2011], ["O", 0.9538, 0.744, 0.6489], ["O", 0.0908, 0.7046, 0.7116], ["Si", 0.3763, 0.0151, 0.5565], ["O", 0.4115, 0.3661, 0.3776], ["Si", 0.7559, 0.0462, 0.7262], ["O", 0.7468, 0.7348, 0.8072], ["O", 0.1636, 0.1626, 0.396], ["O", 0.2517, 0.2616, 0.8325], ["Si", 0.4262, 0.0727, 0.2992], ["Si", 0.378, 0.8206, 0.2525], ["O", 0.7, 0.8398, 0.4505], ["Si", 0.0363, 0.8054, 0.6982], ["Si", 0.9173, 0.2979, 0.7778], ["O", 0.4939, 0.9928, 0.5758], ["O", 0.4892, 0.0142, 0.3428], ["O", 0.1957, 0.0529, 0.2281], ["O", 0.3537, 0.8186, 0.7195], ["O", 0.9585, 0.4547, 0.764], ["O", 0.2898, 0.9008, 0.5163], ["O", 0.6128, 0.8771, 0.3659], ["O", 0.1824, 0.3865, 0.5486], ["O", 0.5337, 0.5712, 0.581], ["O", 0.6566, 0.4416, 0.4098], ["O", 0.8358, 0.3095, 0.8251], ["Al", 0.0894, 0.9025, 0.8409], ["O", 0.1523, 0.5475, 0.4718], ["Al", 0.5075, 0.6184, 0.6384], ["Si", 0.8479, 0.9678, 0.4623], ["O", 0.1588, 0.9559, 0.6886], ["O", 0.4096, 0.9769, 0.2554], ["Si", 0.2524, 0.3195, 0.3803], ["O", 0.7256, 0.7625, 0.6415], ["Si", 0.8601, 0.772, 0.6163], ["O", 0.5075, 0.9471, 0.8952], ["O", 0.3911, 0.5613, 0.5107], ["O", 0.1395, 0.769, 0.4404], ["Si", 0.7499, 0.5756, 0.3793], ["O", 0.9394, 0.9287, 0.5984], ["O", 0.5244, 0.78, 0.6447], ["O", 0.8574, 0.3312, 0.4537], ["Si", 0.4511, 0.8295, 0.8554], ["O", 0.3987, 0.2618, 0.9101], ["Si", 0.364, 0.3505, 0.6911], ["Si", 0.0544, 0.7528, 0.3934], ["O", 0.0123, 0.1435, 0.8844], ["Si", 0.9055, 0.4738, 0.8158], ["O", 0.2908, 0.73, 0.8659], ["O", 0.4862, 0.499, 0.679], ["O", 0.2298, 0.7243, 0.2719], ["Si", 0.2604, 0.9076, 0.4625], ["O", 0.6261, 0.1971, 0.2037], ["O", 0.6865, 0.593, 0.8862], ["Si", 0.3963, 0.3508, 0.7989], ["O", 0.2792, 0.01, 0.597], ["O", 0.5243, 0.7431, 0.756], ["Si", 0.6558, 0.5753, 0.5492], ["O", 0.9392, 0.7778, 0.8667], ["O", 0.9742, 0.2286, 0.268], ["O", 0.9704, 0.1714, 0.5794], ["Si", 0.4993, 0.3333, 0.4137], ["O", 0.5414, 0.8158, 0.5205], ["O", 0.8968, 0.6556, 0.4043], ["Si", 0.3454, 0.4667, 0.5595], ["Si", 0.5047, 0.068, 0.4014], ["O", 0.2854, 0.0573, 0.314], ["Si", 0.1747, 0.6907, 0.8266], ["O", 0.6215, 0.4238, 0.5373], ["O", 0.3581, 0.3182, 0.7458], ["Al", 0.0647, 0.1614, 0.8275], ["Si", 0.6813, 0.8818, 0.6405], ["O", 0.8062, 0.9736, 0.7613], ["Si", 0.201, 0.4593, 0.6542], ["O", 0.0919, 0.9048, 0.3781], ["Si", 0.8867, 0.015, 0.5702], ["O", 0.0366, 0.5649, 0.848], ["O", 0.4831, 0.5057, 0.8111], ["Si", 0.8248, 0.4652, 0.2897], ["O", 0.7989, 0.6625, 0.5746], ["O", 0.827, 0.3314, 0.3074], ["Al", 0.6082, 0.9735, 0.544], ["O", 0.2355, 0.414, 0.4161], ["O", 0.0569, 0.0598, 0.3011], ["O", 0.1521, 0.8133, 0.8127], ["O", 0.468, 0.6653, 0.4377], ["O", 0.4709, 0.1858, 0.3964], ["Al", 0.9945, 0.4331, 0.4869], ["O", 0.9641, 0.9498, 0.4392], ["O", 0.679, 0.6646, 0.3745], ["Si", 0.0391, 0.3341, 0.5739], ["O", 0.1961, 0.3174, 0.3277], ["O", 0.9528, 0.3778, 0.5429], ["O", 0.4607, 0.8991, 0.8051], ["O", 0.4499, 0.3274, 0.4664], ["O", 0.2201, 0.0238, 0.4548], ["Si", 0.0944, 0.712, 0.2937], ["O", 0.4934, 0.8247, 0.2863], ["Si", 0.212, 0.6796, 0.7256], ["O", 0.1006, 0.6969, 0.3495], ["O", 0.8641, 0.1076, 0.4447], ["Si", 0.5869, 0.9413, 0.3224], ["O", 0.5983, 0.9959, 0.7296], ["O", 0.2142, 0.6387, 0.7794], ["O", 0.0628, 0.3969, 0.6256], ["O", 0.8108, 0.541, 0.8184], ["Si", 0.7676, 0.1702, 0.457], ["Si", 0.1117, 0.0165, 0.4169], ["O", 0.2155, 0.5704, 0.6902], ["H", 0.4722, 0.7881, 0.1885], ["H", 0.5562, 0.1052, 0.199], ["H", 0.2645, 0.1446, 0.2216], ["H", 0.48, 0.3988, 0.2145], ["H", 0.5897, 0.0269, 0.8867], ["H", 0.4899, 0.3353, 0.9073], ["H", 0.595, 0.5567, 0.8754], ["H", 0.9522, 0.0555, 0.8964]]}, "structure_after_r2scan": {"lattice_angstrom": [[11.46, 0.0, 0.0], [-5.73, 9.924, 0.0], [0.0, 0.0, 28.825]], "sites_fractional": [["Mo", 0.1017, 0.6451, 0.0498], ["Se", 0.7681, 0.3112, 0.993], ["Se", 0.7724, 0.3151, 0.1082], ["Mo", 0.2673, 0.9774, 0.0503], ["Se", 0.9347, 0.6452, 0.9922], ["Se", 0.936, 0.6455, 0.1078], ["Mo", 0.1017, 0.1451, 0.0508], ["Se", 0.7684, 0.813, 0.9928], ["Se", 0.7691, 0.8107, 0.1086], ["Mo", 0.2684, 0.4786, 0.0505], ["Se", 0.9344, 0.1441, 0.9934], ["Se", 0.9365, 0.1467, 0.1088], ["Mo", 0.4346, 0.8122, 0.0508], ["Se", 0.1022, 0.4781, 0.9922], ["Se", 0.1023, 0.4797, 0.1079], ["Mo", 0.434, 0.3112, 0.0509], ["Se", 0.1014, 0.9789, 0.9925], ["Se", 0.1009, 0.9775, 0.1081], ["Mo", 0.602, 0.646, 0.0505], ["Se", 0.2678, 0.3114, 0.9931], ["Se", 0.2676, 0.3121, 0.1085], ["Mo", 0.7696, 0.9785, 0.0518], ["Se", 0.4353, 0.6463, 0.9927], ["Se", 0.4351, 0.6448, 0.1078], ["Mo", 0.6033, 0.1465, 0.0519], ["Se", 0.2693, 0.8125, 0.9922], ["Se", 0.2659, 0.811, 0.1076], ["Mo", 0.7693, 0.4789, 0.0504], ["Se", 0.4366, 0.1446, 0.9939], ["Se", 0.4325, 0.1433, 0.1083], ["Mo", 0.9348, 0.8116, 0.0502], ["Se", 0.6007, 0.4778, 0.9935], ["Se", 0.6022, 0.479, 0.108], ["Mo", 0.9361, 0.3125, 0.0504], ["Se", 0.6042, 0.9807, 0.9948], ["Se", 0.6019, 0.978, 0.1092], ["Al", 0.6241, 0.7648, 0.3995], ["O", 0.4077, 0.9515, 0.4295], ["O", 0.782, 0.5355, 0.3293], ["O", 0.5349, 0.7268, 0.8499], ["Si", 0.8628, 0.2159, 0.3059], ["O", 0.0453, 0.2683, 0.7897], ["O", 0.0872, 0.8496, 0.2813], ["O", 0.2329, 0.3539, 0.6808], ["O", 0.9448, 0.818, 0.7343], ["O", 0.3774, 0.3438, 0.5517], ["Si", 0.4976, 0.8614, 0.752], ["Al", 0.2756, 0.0696, 0.6468], ["Al", 0.5765, 0.6749, 0.7988], ["O", 0.4546, 0.1663, 0.5296], ["O", 0.3398, 0.5312, 0.6145], ["Si", 0.8111, 0.6647, 0.8453], ["O", 0.4651, 0.2529, 0.8199], ["O", 0.482, 0.3421, 0.2165], ["O", 0.7891, 0.0081, 0.6747], ["Al", 0.3023, 0.5476, 0.4582], ["O", 0.7192, 0.0785, 0.2971], ["O", 0.7369, 0.9675, 0.5894], ["O", 0.8481, 0.2132, 0.7329], ["Si", 0.5581, 0.7129, 0.4906], ["O", 0.9386, 0.1861, 0.3493], ["Si", 0.5945, 0.3067, 0.2351], ["O", 0.6581, 0.6533, 0.5016], ["Al", 0.8939, 0.8885, 0.7764], ["O", 0.7055, 0.1109, 0.5059], ["O", 0.5411, 0.2378, 0.2867], ["Si", 0.1603, 0.0122, 0.283], ["O", 0.0401, 0.0018, 0.809], ["O", 0.9832, 0.5856, 0.2733], ["O", 0.6697, 0.1267, 0.415], ["O", 0.7399, 0.4361, 0.2451], ["O", 0.2411, 0.0468, 0.8711], ["O", 0.8725, 0.9713, 0.5191], ["O", 0.3693, 0.2379, 0.6539], ["Si", 0.3482, 0.1986, 0.8607], ["Si", 0.4797, 0.3146, 0.5221], ["Si", 0.0595, 0.2031, 0.3131], ["O", 0.4011, 0.7903, 0.2004], ["O", 0.9624, 0.748, 0.6496], ["O", 0.1047, 0.7166, 0.7125], ["Si", 0.3872, 0.0199, 0.5558], ["O", 0.4216, 0.3734, 0.3788], ["Si", 0.7703, 0.0523, 0.7275], ["O", 0.7594, 0.738, 0.8057], ["O", 0.174, 0.1708, 0.3988], ["O", 0.2698, 0.2679, 0.8276], ["Si", 0.4356, 0.086, 0.2994], ["Si", 0.3886, 0.8348, 0.2515], ["O", 0.7114, 0.8489, 0.4505], ["Si", 0.0478, 0.8145, 0.6983], ["Si", 0.9326, 0.3056, 0.7767], ["O", 0.5053, 0.0008, 0.5766], ["O", 0.5034, 0.0289, 0.3426], ["O", 0.2078, 0.0656, 0.2308], ["O", 0.3681, 0.8256, 0.7196], ["O", 0.971, 0.4619, 0.7634], ["O", 0.3076, 0.9063, 0.5148], ["O", 0.6204, 0.8861, 0.3659], ["O", 0.1946, 0.3957, 0.5486], ["O", 0.5438, 0.5782, 0.5808], ["O", 0.6681, 0.4527, 0.4106], ["O", 0.8505, 0.314, 0.824], ["Al", 0.1052, 0.9113, 0.8424], ["O", 0.1631, 0.5571, 0.4726], ["Al", 0.5201, 0.6245, 0.6391], ["Si", 0.8591, 0.9746, 0.4638], ["O", 0.1681, 0.9645, 0.6865], ["O", 0.4152, 0.9883, 0.2566], ["Si", 0.2627, 0.3267, 0.3821], ["O", 0.7335, 0.7655, 0.6414], ["Si", 0.8699, 0.7771, 0.6169], ["O", 0.528, 0.9303, 0.8951], ["O", 0.4026, 0.5702, 0.5113], ["O", 0.1517, 0.7767, 0.4399], ["Si", 0.761, 0.5853, 0.3795], ["O", 0.9493, 0.9346, 0.5996], ["O", 0.5345, 0.7856, 0.6448], ["O", 0.8687, 0.3385, 0.4545], ["Si", 0.4644, 0.8175, 0.8543], ["O", 0.4168, 0.2844, 0.9071], ["Si", 0.3742, 0.3515, 0.6881], ["Si", 0.0655, 0.7612, 0.3933], ["O", 0.0381, 0.1669, 0.8829], ["Si", 0.9179, 0.4783, 0.8156], ["O", 0.304, 0.7265, 0.8654], ["O", 0.498, 0.501, 0.678], ["O", 0.2408, 0.7346, 0.2711], ["Si", 0.2746, 0.9142, 0.4616], ["O", 0.6182, 0.2058, 0.2028], ["O", 0.6897, 0.5899, 0.8831], ["Si", 0.4115, 0.3439, 0.7927], ["O", 0.2822, 0.008, 0.5943], ["O", 0.5418, 0.7472, 0.7514], ["Si", 0.6662, 0.5823, 0.5491], ["O", 0.9503, 0.7835, 0.8652], ["O", 0.9852, 0.238, 0.27], ["O", 0.9844, 0.1775, 0.5789], ["Si", 0.5113, 0.3426, 0.4145], ["O", 0.5557, 0.8244, 0.5216], ["O", 0.9081, 0.6642, 0.4045], ["Si", 0.3577, 0.4747, 0.5602], ["Si", 0.5189, 0.0776, 0.4009], ["O", 0.295, 0.0671, 0.3168], ["Si", 0.1879, 0.6951, 0.8272], ["O", 0.6321, 0.4306, 0.5377], ["O", 0.3712, 0.2977, 0.7401], ["Al", 0.0831, 0.1723, 0.826], ["Si", 0.6915, 0.8869, 0.6418], ["O", 0.8199, 0.9823, 0.7638], ["Si", 0.2125, 0.4667, 0.655], ["O", 0.1006, 0.9132, 0.3792], ["Si", 0.8964, 0.0207, 0.5714], ["O", 0.049, 0.569, 0.8475], ["O", 0.4984, 0.501, 0.798], ["Si", 0.8352, 0.4738, 0.2901], ["O", 0.8099, 0.67, 0.5743], ["O", 0.8369, 0.3407, 0.3095], ["Al", 0.6204, 0.9816, 0.5453], ["O", 0.247, 0.4219, 0.418], ["O", 0.065, 0.0668, 0.3038], ["O", 0.1696, 0.8215, 0.8152], ["O", 0.4785, 0.6752, 0.4384], ["O", 0.4866, 0.1965, 0.3977], ["Al", 0.0059, 0.4406, 0.4876], ["O", 0.978, 0.958, 0.4425], ["O", 0.691, 0.6755, 0.3752], ["Si", 0.0513, 0.3404, 0.5742], ["O", 0.2048, 0.324, 0.33], ["O", 0.9637, 0.3827, 0.5432], ["O", 0.4777, 0.894, 0.8052], ["O", 0.4611, 0.3349, 0.4671], ["O", 0.2346, 0.031, 0.4551], ["Si", 0.1063, 0.7218, 0.2935], ["O", 0.5023, 0.8373, 0.2861], ["Si", 0.2247, 0.6889, 0.7258], ["O", 0.1134, 0.7073, 0.3495], ["O", 0.8783, 0.1163, 0.4467], ["Si", 0.5968, 0.9518, 0.3221], ["O", 0.6125, 0.0019, 0.7299], ["O", 0.2257, 0.6446, 0.779], ["O", 0.0744, 0.401, 0.6261], ["O", 0.8223, 0.5439, 0.8192], ["Si", 0.7797, 0.1774, 0.4579], ["Si", 0.1235, 0.0241, 0.4186], ["O", 0.2254, 0.5803, 0.6893], ["H", 0.4832, 0.8367, 0.1826], ["H", 0.5483, 0.1493, 0.1812], ["H", 0.2604, 0.1599, 0.2234], ["H", 0.4957, 0.3865, 0.1866], ["H", 0.6126, 0.0098, 0.8884], ["H", 0.502, 0.3664, 0.9027], ["H", 0.6247, 0.6201, 0.885], ["H", 0.9878, 0.0847, 0.8999]]}, "definitions": "The barrier for holes is the channel's valence edge less the insulator's, and that for electrons is the insulator's conduction edge less the channel's. By our own rule, the glass's valence edge passes over one filled level for every 20 anions, which in oxides usually puts it 0.2 to 0.7 eV under the highest, and with nitrogen can put it further. Its conduction edge passes over up to as many empty levels that are spread over fewer than ten atoms.", "run_times": ["r²SCAN and HSE06 on the channel in our DFT code, 2 runs (3 to 12 atoms): 10 to 58 s each on 16 vCPUs (AMD EPYC).", "melt, quench and vibrations of the glass with PET-MAD, 6 runs (116 atoms): 2,184 to 2,346 s each on 4 vCPUs (AMD EPYC).", "r²SCAN relaxation of the glass in our DFT code, 6 runs (116 atoms): 107 to 225 s each on 16 vCPUs (AMD EPYC, Intel Xeon).", "levels of the glass in our DFT code, once with HSE06 and twice with dielectric-dependent PBE0, 6 runs (116 atoms): 189 to 423 s each on 16 vCPUs (AMD EPYC).", "melt and quench of the film with PET-MAD, 16 runs (157 atoms): 2,177 to 3,056 s each on 4 vCPUs (AMD EPYC).", "relaxation of the sheet on the film with PET-MAD and D3, 16 runs (193 atoms): 630 to 1,792 s each on 4 vCPUs (AMD EPYC).", "r²SCAN+rVV10 relaxation of the stack in our DFT code, 16 runs (193 atoms): 75 to 249 s each on 16 vCPUs (AMD EPYC, Intel Xeon)."]}